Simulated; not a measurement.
{"formula": "Bi2S3", "space_group": "C2/m", "property": "Bader charges", "method": {"name": "r²SCAN+rVV10, with Bader's analysis of the density", "program": "our DFT code", "known_error": "In our tests on over 100 crystals, our DFT code's and VASP's mean charges of an element differed by 0.01 e in the median, and by about 0.3 e at most, in perchlorates, where our DFT code's match a calculation with all the electrons."}, "notes": ["Sites are numbered by element in the order of the structure's list, and are given only where an element's atoms differ by 0.05 e or more.", "A Bader charge is not an oxidation state: in a salt it's usually smaller, and in an alloy it also counts how the atoms share the space.", "Our own script averages the atoms' charges, and gives any maximum of the density on a bond between two like atoms of a non-metal or metalloid to those atoms.", "The values leave out spin–orbit coupling.", "The remaining notes are on the crystal's structure and ground state.", "The ground state's two gaps alone don't show whether spin–orbit coupling has inverted the bands.", "Without spin–orbit coupling, the gap in r²SCAN+rVV10 of a compound of Pb, Bi or Po can be far wider than the real one, as it is in PbTe and Bi₂Te₃.", "With spin–orbit coupling a gap in r²SCAN+rVV10 is usually too narrow, unless the bands are inverted, so it needn't be nearer the real one than the gap without."], "structure": {"cell": {"a": 17.387, "b": 4.026, "c": 11.217, "beta": 95.25}, "sites": [["Bi", "4i", 0.1507, 0, 0.467], ["Bi", "4i", 0.1637, 0, 0.0784], ["Bi", "4i", 0.4804, 0, 0.202], ["S", "2a", 0, 0, 0], ["S", "4i", 0.0321, 0, 0.6459], ["S", "4i", 0.2947, 0, 0.3913], ["S", "4i", 0.3234, 0, 0.0865], ["S", "4i", 0.3633, 0, 0.7447]], "relaxed_in": "r²SCAN+rVV10", "starting_structure": "a calculated one from the Alexandria database"}, "values": {"mean_charges_e": {"Bi": 1.37, "S": -0.91}, "charges_of_unlike_sites_e": {"S1": -1.02, "S2": -0.9, "S3": -0.82, "S4": -0.91, "S5": -0.96}, "mean_basin_volumes_Å3": {"Bi": 22.4, "S": 28.5}}, "ground_state": {"method": "r²SCAN+rVV10", "program": "our DFT code", "energy_above_hull_meV_per_atom": 32, "magnetic_order": "none"}, "notes_on_the_results": {"notes": ["The remaining notes are on the crystal's structure and ground state.", "The crystal lies 32 meV per atom above another structure of this formula, a measured one (COD 9003474) in space group Pnma."]}, "run_times": {"this_property": ["Our DFT code, r²SCAN+rVV10 single point with Bader charges (15 atoms, 108 k-points): 15 s on 16 vCPUs (AMD EPYC)."]}}